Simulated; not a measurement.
{"formula": "Y2PtSn2", "space_group": "C2/m", "property": "magnetic moments under pressure", "method": {"name": "r²SCAN, from cells of slightly less and more volume with the shape and atoms relaxed, at 0 K", "program": "dft", "known_error": "In our tests of r²SCAN on three strongly magnetic metals, the net moment's fall with pressure was within 12% of the measured one in two of them, but three times too small in YFe₂, and in 29 crystals whose d ln m/d ln V was 1 or more, another meta-GGA found no magnetic order in half, and typically differed by a factor of two in the rest."}, "notes": ["The values leave out spin–orbit coupling."], "caution": "The crystal's structure or ground state is in some doubt; see the notes after the results.", "structure": {"cell": {"a": 10.93, "b": 4.51, "c": 11.018, "beta": 116.62}, "sites": [["Y", "4i", 0.0003, 0, 0.3278], ["Y", "4i", 0.1843, 0, 0.1222], ["Pt", "4i", 0.2789, 0, 0.6736], ["Sn", "4i", 0.3474, 0, 0.4505], ["Sn", "4i", 0.4661, 0, 0.115]], "relaxed_in": "r²SCAN", "starting_structure": "a guess, made by putting other elements into a known structure and scaling its cell"}, "values": {"log_moment_slope_with_log_volume": 4.45, "hydrostatic_bulk_modulus_GPa": 88.6}, "ground_state": {"method": "r²SCAN", "program": "dft", "energy_above_hull_meV_per_atom": 33, "magnetic_order": "ferromagnetic", "kind_of_order_is_decided_in_this_method": false}, "notes_on_the_results": {"notes": ["With 2% less and more volume (steps of 0.02 in ln V), and the shape and atoms relaxed, in the same magnetic order, the pressure changes by +1.86 and −1.69 GPa, which is a bulk modulus of 88.6 GPa. Each 1% of volume changes a by 0.33%, b by 0.28% and c by 0.44%, and the angles too.", "The integral of the spin density's size, which is 0.06 μB per atom, changes by −9.77% when squeezed and by +8.02% when stretched, so d ln m/d ln V is 4.45. The net moment changes by −0.026 and +0.021 μB per formula unit.", "The remaining notes are on the crystal's structure and ground state.", "The magnetic order is undecided, since the lowest states are too close to rank with confidence. DFT often gives a metal weak moments that the real one lacks, so this one's may not be real."]}, "run_times": {"this_property": ["r²SCAN relaxation in a fixed cell, 7 runs (10 atoms, 450 k-points, spin-polarised): from 98 s (3 steps) to 2.7 min (4 steps) on 16 vCPUs (Intel Xeon), summing to 16 min."]}}